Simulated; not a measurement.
{"formula": "Mg8Ga2Si", "space_group": "C2/m", "property": "Bader charges", "method": {"name": "r²SCAN, with Bader's analysis of the density", "program": "our DFT code", "known_error": "In our tests on over 100 crystals, our DFT code's and VASP's mean charges of an element differed by 0.01 e in the median, and by about 0.3 e at most, in perchlorates, where our DFT code's match a calculation with all the electrons."}, "notes": ["Sites are numbered by element in the order of the structure's list, and are given only where an element's atoms differ by 0.05 e or more.", "A Bader charge is not an oxidation state: in a salt it's usually smaller, and in an alloy it also counts how the atoms share the space.", "Our own script averages the atoms' charges, and gives any maximum of the density on a bond between two like atoms of a non-metal or metalloid to those atoms.", "Electrons between the atoms, as in an electride, count as an atom's unless the density has a maximum there."], "structure": {"cell": {"a": 16.09, "b": 4.52, "c": 6.601, "beta": 111.76}, "sites": [["Mg", "4i", 0.0929, 0, 0.4502], ["Mg", "4i", 0.1659, 0, 0.9476], ["Mg", "4i", 0.2987, 0, 0.7028], ["Mg", "4i", 0.4756, 0, 0.2173], ["Ga", "4i", 0.3238, 0, 0.315], ["Si", "2a", 0, 0, 0]], "relaxed_in": "r²SCAN", "starting_structure": "a calculated one from the Alexandria database"}, "values": {"mean_charges_e": {"Mg": 1.35, "Ga": -3.69, "Si": -3.43}, "charges_of_unlike_sites_e": {"Mg1": 1.22, "Mg2": 1.45, "Mg3": 1.3, "Mg4": 1.44}, "mean_basin_volumes_Å3": {"Mg": 9.0, "Ga": 50.8, "Si": 49.3}}, "ground_state": {"method": "r²SCAN", "program": "our DFT code", "energy_above_hull_meV_per_atom": 72, "magnetic_order": "none"}, "run_times": {"this_property": ["Our DFT code, r²SCAN single point with Bader charges (11 atoms, 432 k-points): 15 s on 16 vCPUs (AMD EPYC)."]}}